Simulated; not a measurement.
{"formula": "RbSrPuBr6", "space_group": "P-31c", "property": "effective masses", "method": {"name": "r²SCAN+rVV10 without spin–orbit coupling or phonons, as the bare bands' conductivity masses, averaged over each edge's carriers at 300 K", "program": "The DFT code and BoltzTraP2 26.3.1"}, "notes": ["A carrier's mass is the harmonic mean over directions.", "The distance to the next band is the least at one k-point, among the states within 0.1 eV of the edge.", "The masses are averaged over magnetic domains.", "A density-of-states mass is that of one band with both spins which would hold as many carriers.", "The moments are held in their order, which a real crystal may have lost at 300 K. Another order, even of nearly the same energy, can halve or double a heavy mass.", "Values are capped at 50 mₑ. A heavier mass is only rough, and the interpolation's noise can make it far too light.", "In reality an actinide's 5f bands are much changed by spin–orbit coupling and by correlation, which are left out, so the figures for any edge that is made of them are only a rough guide.", "The remaining notes are on the crystal's structure and ground state.", "A partly filled 5f shell has several states in r²SCAN, and a calculation can end in one that is up to 0.1 eV per atom above the lowest, with another gap and another ranking of the magnetic orders.", "r²SCAN puts the filled 5f levels of plutonium too high and the empty ones too low, so the real gap may be much wider than r²SCAN's, as it was by 1.5 to 2 eV in our tests of three dioxides.", "With spin–orbit coupling a gap in r²SCAN+rVV10 is usually too narrow, so it needn't be nearer the real one than the gap without.", "r²SCAN+rVV10 can choose the wrong magnetic order, or give one to a crystal that really has none."], "caution": "Some of these results are doubtful; see the notes after them.", "values": {"electron_mass_mₑ": "over 50", "electron_masses_by_direction_mₑ": {"in the ab plane": "over 50", "along c": "over 50"}, "electron_density_of_states_mass_mₑ": 15, "effective_density_of_conduction_states_at_300_K_per_cm3": 1.5e+21, "conduction_bottom_at": "M", "distance_to_the_next_conduction_band_of_its_spin_eV": 0.0, "distance_to_the_conduction_bottom_of_the_other_spin_eV": 1.68, "hole_mass_mₑ": "over 50", "hole_masses_by_direction_mₑ": {"in the ab plane": "over 50", "along c": "over 50"}, "hole_density_of_states_mass_mₑ": 22, "effective_density_of_valence_states_at_300_K_per_cm3": 2.6e+21, "valence_top_at": "L", "distance_to_the_next_valence_band_of_its_spin_eV": 0.0, "distance_to_the_valence_top_of_the_other_spin_eV": 1.85}, "structure": {"cell": {"a": 7.75, "c": 13.749}, "sites": [["Rb", "2b", 0, 0, 0], ["Sr", "2c", "1/3", "2/3", 0.25], ["Pu", "2d", "2/3", "1/3", 0.25], ["Br", "12i", 0.0154, 0.3784, 0.6298]], "relaxed_in": "r²SCAN+rVV10", "starting_structure": "a calculated one from the Alexandria database"}, "ground_state": {"method": "r²SCAN+rVV10", "program": "dft", "energy_above_hull_meV_per_atom": 55, "magnetic_order": "ferromagnetic", "kind_of_order_is_decided_in_this_method": false}, "notes_on_the_results": {"notes": ["Electrons, whose edge lies at M: 86 mₑ in the ab plane and 480 along c, with a harmonic mean of 120. Their density-of-states mass, that of one band with both spins which would hold as many carriers as all their valleys do, is 15.2 mₑ. At the edge's own wavevector, the next band of its spin lies 0.01 eV higher. Among the states within 0.1 eV of the edge, that vertical distance falls to zero. The other spin's edge lies about 1.68 eV higher.", "The valence band comes within 0.02 eV of its top at M too.", "Holes, whose edge lies at L: 9800 mₑ in the ab plane and 15000 along c, with a harmonic mean of 11000. Their band comes within 0.02 eV of that edge at M, where the gap counts as direct. Their density-of-states mass, that of one band with both spins which would hold as many carriers as all their valleys do, is 22.0 mₑ. Two bands of one spin meet at the edge, to within 5 meV. The other spin's edge lies about 1.85 eV lower.", "HSE06 puts the valence top at Γ, so the holes' masses may differ from these.", "The gap of these bands, 1.10 eV, is well under HSE06's, 3.54, so their edges may be other states than the real ones, or have other shapes.", "A check of the slopes at some points suggests that the interpolation makes the holes about 9% too heavy.", "The remaining notes are on the crystal's structure and ground state.", "The ground state's moments on plutonium are the spins alone, without the orbital moments that spin–orbit coupling brings. The real moments on plutonium, and their order, may be quite different, or they may vanish.", "The magnetic order is undecided, since the lowest states are too close to rank with confidence.", "A distortion to a lower symmetry strains the crystal by up to 0.2% and shifts atoms by up to 0.02 Å, which is averaged out in the structure that is given."], "on_the_method": {"known_error": "We have no test on magnets or on bands as narrow as its electrons' and holes', whose masses depend strongly on the functional, and whose real carriers often hop as small polarons."}}, "run_times": {"this_property": ["r²SCAN+rVV10 single point with band energies, 5 runs (18 atoms, 60 k-points, spin-polarised): from 7.0 min (bands at 52 k-points) to 23 min (bands at 320 k-points) on 16 vCPUs (Intel Xeon), summing to 70 min.", "BoltzTraP2, band interpolation and Boltzmann transport (18 atoms, 10 bands, 52 irreducible k-points): 2 s on 4 vCPUs (AMD EPYC).", "Together these used 19 vCPU-hours."]}}